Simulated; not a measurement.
{"formula": "CaMgVF6", "space_group": "P-31c", "property": "Bader charges", "method": {"name": "r²SCAN+U (U = 1 eV on V), with Bader's analysis of the density", "program": "our DFT code", "known_error": "In our tests on over 100 crystals, our DFT code's and VASP's mean charges of an element differed by 0.01 e in the median, and by about 0.3 e at most, in perchlorates, where our DFT code's match a calculation with all the electrons."}, "notes": ["A Bader charge is not an oxidation state: in a salt it's usually smaller, and in an alloy it also counts how the atoms share the space.", "Our own script averages the atoms' charges, and gives any maximum of the density on a bond between two like atoms of a non-metal or metalloid to those atoms.", "The remaining notes are on the crystal's structure and ground state.", "In our tests on five chlorides and bromides, the gap in r²SCAN with a U was up to 1.5 eV too narrow. We have tested no fluoride, whose gap may be several eV too narrow.", "r²SCAN+U can choose the wrong magnetic order, or give one to a crystal that really has none."], "caution": "The crystal's structure or ground state is in some doubt; see the notes after the results.", "values": {"mean_charges_e": {"Ca": 1.71, "Mg": 1.79, "V": 1.61, "F": -0.85}, "mean_basin_volumes_Å3": {"Ca": 12.0, "Mg": 4.4, "V": 10.5, "F": 15.0}}, "structure": {"cell": {"a": 5.296, "c": 9.635}, "sites": [["Ca", "2b", 0, 0, 0], ["Mg", "2c", "1/3", "2/3", 0.25], ["V", "2d", "2/3", "1/3", 0.25], ["F", "12i", 0.0139, 0.3563, 0.1379]], "relaxed_in": "r²SCAN+U (U = 1 eV on V)", "starting_structure": "a calculated one from the Alexandria database"}, "ground_state": {"method": "r²SCAN+U", "program": "our DFT code", "energy_above_hull_meV_per_atom": 31, "magnetic_order": "ferromagnetic", "kind_of_order_is_decided_in_this_method": false}, "notes_on_the_results": {"notes": ["The remaining notes are on the crystal's structure and ground state.", "The magnetic order is undecided, since the lowest states are too close to rank with confidence.", "The gap depends on the order: in r²SCAN+U and on the same k-points, another state, with opposed spins and no net moment, has a gap that is 0.13 eV wider."]}, "run_times": {"this_property": ["Our DFT code, r²SCAN+U single point with Bader charges (18 atoms, 196 k-points, spin-polarised): 14 s on 16 vCPUs (AMD EPYC)."]}}